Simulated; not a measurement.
{"series": "The ions of ZrH₄₋ₙ(NHMe)ₙ, in the gas", "what_changes": "the number of H ligands that NHMe replaces, n", "about": "These values are gathered from the members' own records, and the series may have further members that aren't given here. A pair of members is compared in the methods that have both. The methods disagree on it if two put it in opposite orders, each by more than any stated margin, and it's otherwise too close to tell if one is within that margin. Signs are counted likewise. A percentage is null where the mean size is within the margin. Agreement between methods doesn't show that they're right.", "quantities": [{"quantity": "the vertical ionisation energy, in eV", "methods_and_checks": ["Single points in PySCF, in a triple-zeta basis with diffuse functions (quadruple zeta for CCSD(T)), on ωB97X-D3(BJ) structures, with a shared spin–orbit shift and, unless the value is vertical, zero-point energy. A member may never have been made. The check that follows covers only the members that are marked as within it. On 24 measured vertical ionisation energies of transition metals' compounds (d⁰ and d¹⁰ halides and oxides, metallocenes and two carbonyls), ωB97M-V is off by a mean of 0.22 eV (2.3%), which passes the limit of 5% that was set beforehand, as do its trends."], "members": [{"member": "ZrH4", "ωB97M-V": 10.98, "PBE0-D3(BJ)": 10.7, "r²SCAN-D4": 10.56, "B2GP-PLYP-D3(BJ)": 10.98, "CCSD(T)": 11.02}, {"member": "ZrH(NHMe)3", "ωB97M-V": 8.64, "PBE0-D3(BJ)": 8.09, "r²SCAN-D4": 7.74, "B2GP-PLYP-D3(BJ)": 8.62, "CCSD(T)": 8.7}, {"member": "Zr(NHMe)4", "ωB97M-V": 8.04, "PBE0-D3(BJ)": 7.56, "r²SCAN-D4": 7.21, "B2GP-PLYP-D3(BJ)": 8.0}], "agreement": {"margin": 0.05, "all methods": {"on_each_member's_sign": {"agree": 3, "disagree": 0}, "on_each_pair's_order": {"agree": 3, "disagree": 0}}, "PBE0-D3(BJ) against ωB97M-V": {"on_each_member's_sign": {"agree": 3, "disagree": 0}, "on_each_pair's_order": {"agree": 3, "disagree": 0}, "mean_difference": -0.437, "mean_absolute_difference_as_percent_of_the_mean_size": 4.7, "mean_absolute_difference_in_changes_between_members_as_percent_of_their_mean_size": 9.2}, "r²SCAN-D4 against ωB97M-V": {"on_each_member's_sign": {"agree": 3, "disagree": 0}, "on_each_pair's_order": {"agree": 3, "disagree": 0}, "mean_difference": -0.717, "mean_absolute_difference_as_percent_of_the_mean_size": 7.8, "mean_absolute_difference_in_changes_between_members_as_percent_of_their_mean_size": 16.3}, "B2GP-PLYP-D3(BJ) against ωB97M-V": {"on_each_member's_sign": {"agree": 3, "disagree": 0}, "on_each_pair's_order": {"agree": 3, "disagree": 0}, "mean_difference": -0.02, "mean_absolute_difference_as_percent_of_the_mean_size": 0.2, "mean_absolute_difference_in_changes_between_members_as_percent_of_their_mean_size": 1.4}, "CCSD(T) against ωB97M-V": {"on_each_member's_sign": {"agree": 2, "disagree": 0}, "on_each_pair's_order": {"agree": 1, "disagree": 0}, "mean_difference": 0.05, "mean_absolute_difference_as_percent_of_the_mean_size": 0.5, "mean_absolute_difference_in_changes_between_members_as_percent_of_their_mean_size": 0.9}}}, {"quantity": "the adiabatic ionisation energy, in eV", "methods_and_checks": ["Single points in PySCF, in a triple-zeta basis with diffuse functions (quadruple zeta for CCSD(T)), on ωB97X-D3(BJ) structures, with a shared spin–orbit shift and, unless the value is vertical, zero-point energy. A member may never have been made. Each ion has the lowest form that any start reached. Other isomers weren't searched for, and may lie lower. The check that follows covers only the members that are marked as within it. On 23 measured adiabatic ionisation energies of transition metals' compounds (small oxides, carbonyls, Cp compounds and three monofluorides), ωB97M-V is off by a mean of 0.22 eV (2.9%), which passes the limit of 5% that was set beforehand, as do its trends."], "members": [{"member": "ZrH4", "note": "ZrH4⁺ has 1 new H–H contact at a bonding distance (0.82 Å). So this value isn't comparable with an intact ion's.", "ωB97M-V": 8.24, "PBE0-D3(BJ)": 8.09, "r²SCAN-D4": 8.18, "B2GP-PLYP-D3(BJ)": 8.27, "CCSD(T)": 8.33}, {"member": "ZrH(NHMe)3", "ωB97M-V": 7.77, "PBE0-D3(BJ)": 7.53, "r²SCAN-D4": 7.42, "B2GP-PLYP-D3(BJ)": 7.73, "CCSD(T)": 7.84}, {"member": "Zr(NHMe)4", "ωB97M-V": 7.24, "PBE0-D3(BJ)": 7.02, "r²SCAN-D4": 6.87, "B2GP-PLYP-D3(BJ)": 7.18}], "agreement": {"margin": 0.05, "all methods": {"on_each_member's_sign": {"agree": 3, "disagree": 0}, "on_each_pair's_order": {"agree": 3, "disagree": 0}}, "PBE0-D3(BJ) against ωB97M-V": {"on_each_member's_sign": {"agree": 3, "disagree": 0}, "on_each_pair's_order": {"agree": 3, "disagree": 0}, "mean_difference": -0.203, "mean_absolute_difference_as_percent_of_the_mean_size": 2.6, "mean_absolute_difference_in_changes_between_members_as_percent_of_their_mean_size": 9.0}, "r²SCAN-D4 against ωB97M-V": {"on_each_member's_sign": {"agree": 3, "disagree": 0}, "on_each_pair's_order": {"agree": 3, "disagree": 0}, "mean_difference": -0.26, "mean_absolute_difference_as_percent_of_the_mean_size": 3.4, "mean_absolute_difference_in_changes_between_members_as_percent_of_their_mean_size": 31.0}, "B2GP-PLYP-D3(BJ) against ωB97M-V": {"on_each_member's_sign": {"agree": 3, "disagree": 0}, "on_each_pair's_order": {"agree": 3, "disagree": 0}, "mean_difference": -0.0233, "mean_absolute_difference_as_percent_of_the_mean_size": 0.6, "mean_absolute_difference_in_changes_between_members_as_percent_of_their_mean_size": 9.0}, "CCSD(T) against ωB97M-V": {"on_each_member's_sign": {"agree": 2, "disagree": 0}, "on_each_pair's_order": {"agree": 1, "disagree": 0}, "mean_difference": 0.08, "mean_absolute_difference_as_percent_of_the_mean_size": 1.0, "mean_absolute_difference_in_changes_between_members_as_percent_of_their_mean_size": 4.3}}}, {"quantity": "the adiabatic electron affinity, in eV", "methods_and_checks": ["Single points in PySCF, in a triple-zeta basis with diffuse functions (quadruple zeta for CCSD(T)), on ωB97X-D3(BJ) structures, with a shared spin–orbit shift and, unless the value is vertical, zero-point energy. A member may never have been made. Each ion has the lowest form that any start reached. Other isomers weren't searched for, and may lie lower. The check that follows covers only the members that are marked as within it. On 36 measured adiabatic electron affinities of transition metals' compounds (mostly oxides and carbonyls, with only two halides), ωB97M-V is off by a mean of 0.20 eV (9.8%), which passes the limit of 12% that was set beforehand, as do its trends."], "members": [{"member": "ZrH4", "note": "It's within the check.", "ωB97M-V": 0.99, "PBE0-D3(BJ)": 0.95, "r²SCAN-D4": 0.97, "B2GP-PLYP-D3(BJ)": 0.87, "CCSD(T)": 0.94}, {"member": "ZrH(NHMe)3", "note": "In ωB97M-V the anion lies above the neutral and a free electron, so it's at best metastable.", "ωB97M-V": -0.29, "PBE0-D3(BJ)": -0.2, "r²SCAN-D4": -0.18, "B2GP-PLYP-D3(BJ)": -0.39, "CCSD(T)": -0.29}, {"member": "Zr(NHMe)4", "note": "In ωB97M-V the anion lies above the neutral and a free electron, so it's at best metastable. Zr(NHMe)4⁻ holds its electron so weakly that more diffuse functions might bind it markedly more.", "ωB97M-V": -0.56, "PBE0-D3(BJ)": -0.48, "r²SCAN-D4": -0.39, "B2GP-PLYP-D3(BJ)": -0.55}], "agreement": {"margin": 0.05, "all methods": {"on_each_member's_sign": {"agree": 3, "disagree": 0}, "on_each_pair's_order": {"agree": 3, "disagree": 0}}, "PBE0-D3(BJ) against ωB97M-V": {"on_each_member's_sign": {"agree": 3, "disagree": 0}, "on_each_pair's_order": {"agree": 3, "disagree": 0}, "mean_difference": 0.0433, "mean_absolute_difference_as_percent_of_the_mean_size": 11.4, "mean_absolute_difference_in_changes_between_members_as_percent_of_their_mean_size": 8.4}, "r²SCAN-D4 against ωB97M-V": {"on_each_member's_sign": {"agree": 3, "disagree": 0}, "on_each_pair's_order": {"agree": 3, "disagree": 0}, "mean_difference": 0.0867, "mean_absolute_difference_as_percent_of_the_mean_size": 16.3, "mean_absolute_difference_in_changes_between_members_as_percent_of_their_mean_size": 12.3}, "B2GP-PLYP-D3(BJ) against ωB97M-V": {"on_each_member's_sign": {"agree": 3, "disagree": 0}, "on_each_pair's_order": {"agree": 3, "disagree": 0}, "mean_difference": -0.07, "mean_absolute_difference_as_percent_of_the_mean_size": 12.5, "mean_absolute_difference_in_changes_between_members_as_percent_of_their_mean_size": 8.4}, "CCSD(T) against ωB97M-V": {"on_each_member's_sign": {"agree": 2, "disagree": 0}, "on_each_pair's_order": {"agree": 1, "disagree": 0}, "mean_difference": -0.025, "mean_absolute_difference_as_percent_of_the_mean_size": 3.9, "mean_absolute_difference_in_changes_between_members_as_percent_of_their_mean_size": 3.9}}}, {"quantity": "the peak of the total cross section for ionisation by electrons, in Å²", "methods_and_checks": ["The binary-encounter-Bethe (BEB) model, on PySCF's Hartree–Fock orbitals with its threshold moved to DFT's ionisation energy, or on G₀W₀'s levels from ωB97X-D3(BJ). Both have core potentials beyond Ne. On 1 measured peak cross section of a transition metal's compound, BEB on Hartree–Fock's levels is off by 0.30 Å² (2.0%), but that is too few to judge."], "members": [{"member": "ZrH4", "BEB on Hartree–Fock's levels": 7.1, "BEB on G₀W₀'s levels": 7.16}, {"member": "ZrH(NHMe)3", "BEB on Hartree–Fock's levels": 20.7, "BEB on G₀W₀'s levels": 23.3}, {"member": "Zr(NHMe)4", "BEB on Hartree–Fock's levels": 25.8, "BEB on G₀W₀'s levels": 29.4}], "agreement": {"BEB on G₀W₀'s levels against BEB on Hartree–Fock's levels": {"on_each_member's_sign": {"agree": 3, "disagree": 0}, "on_each_pair's_order": {"agree": 3, "disagree": 0}, "mean_difference": 2.09, "mean_absolute_difference_as_percent_of_the_mean_size": 11.7, "mean_absolute_difference_in_changes_between_members_as_percent_of_their_mean_size": 18.9}}}, {"quantity": "the mean static electronic polarisability, in Å³", "methods_and_checks": ["ωB97M-V without its VV10 term, in PySCF, with all electrons in x2c-TZVPPall and diffuse functions. The polarisability is the electronic part alone, from the dipole in small static fields. The check that follows covers only the members that are marked as within it. On 16 measured polarisabilities (of hydrides, halides, three metallocenes and OsO4), ωB97M-V is off by a mean of 0.31 Å³ (3.6%), which passes the limit of 6% that was set beforehand, as do its trends."], "members": [{"member": "ZrH4", "ωB97M-V": 7.71}, {"member": "ZrH(NHMe)3", "ωB97M-V": 16.8}, {"member": "Zr(NHMe)4", "ωB97M-V": 19.7}]}]}